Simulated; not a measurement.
{"formula": "BaSr2GaO4F", "space_group": "I4/mcm", "property": "point defect", "of": {"defect": "Mg on Ga's site"}, "method": {"name": "r²SCAN supercell at one k-point, searched from several starting structures in PBEsol, corrected for its size, and set against HSE06's band edges", "program": "VASP 6.6.1, with our DFT code for the band edges and the permittivity, and pydefect 0.10.1 for the correction", "known_error": "Twenty-four acceptors' levels were 0.26 eV from measured ones on average, and mostly too deep; formation energies were 0.5 eV off for Schottky and Frenkel pairs, nearly all in halides, and a like calculation of neutral oxygen vacancies was 0.8 eV off."}, "notes": ["Charges from +3 to −1 were calculated, in a supercell of 72 atoms whose images lie 9.8 Å apart. There, at one mean-value k-point, away from Γ, VASP relaxed 18 defect structures with PBEsol, and then, with r²SCAN, the best at each charge that the defect held. A relaxation stops, often at its first step in the second functional, once it is predicted to gain under 4 meV more in the first or 8 meV in the second, and that gain is counted. One that runs out of steps may have up to 50 meV left. The size correction (after Kumagai and Oba) uses a static permittivity of 13.5 to 14.7 by axis.", "Only the nearest neighbours are listed, so longer bonds may be left out.", "The remaining notes are on the crystal's structure and ground state.", "The gap in r²SCAN is typically 20 to 30% too narrow, by our tests."], "caution": "Some of these results are doubtful; see the notes after them.", "values": {"stable_charges": null, "transition_levels": null, "formation_energy_with_fermi_level_at_valence_band_top_eV": null, "formation_energy_with_fermi_level_in_mid_gap_eV": null}, "structure": {"cell": {"a": 6.904, "c": 11.427}, "sites": [["Ba", "4a", 0, 0, 0.25], ["Sr", "8h", 0.1676, 0.6676, 0], ["Ga", "4b", 0, 0.5, 0.25], ["O", "16l", 0.1432, 0.6432, 0.3577], ["F", "4c", 0, 0, 0]], "relaxed_in": "r²SCAN", "starting_structure": "a calculated one from the Materials Cloud three-dimensional crystals database, as copied in the data set Massive Atomic Diversity"}, "ground_state": {"method": "r²SCAN", "program": "our DFT code", "energy_above_hull_meV_per_atom": 0, "magnetic_order": "none"}, "notes_on_the_results": {"notes": ["The band edges are HSE06's, by our DFT code, 5.7 eV apart. Aligned by the mean electrostatic potential, HSE06's valence-band top lies 0.79 eV below r²SCAN's, and its conduction-band bottom 0.20 eV above r²SCAN's, whose gap is 4.75 eV with the supercell's settings. Unless it is said below, a deep level stays put while those edges move, so its depth changes by that edge's shift.", "The defect's levels aren't settled, since at a charge of +3 a run didn't finish or didn't settle.", "The study goes on without counting those runs of the defect, so none of the numbers below is settled. As the Fermi level rises through the gap, the defect's charge goes from +2 to 0, then −1. (+2/0) isn't settled: it comes out 0.46 eV above the valence-band top and 5.28 eV below the conduction-band bottom, but would move towards the trapped hole's level by as much as that one is too deep, divided by its change of charge. The crossing (+2/−1) doesn't depend on that, and lies 0.81 eV above the valence-band top. (0/−1) lies 1.53 eV above the valence-band top and 4.20 eV below the conduction-band bottom: its hole traps itself on a pair of O that were 2.89 Å apart. That comes from the closed shell's own orbital, counted from the band edge, which avoids the self-interaction that spreads such a carrier. This level moves with that edge, so HSE06's shift is no part of its depth. A missing state could only deepen the acceptor level.", "At a charge of −1, it has 4 O at 1.94 Å, where Ga had 4 O at 1.86 Å. At a charge of +2, with one unpaired electron and 87% of the atoms' spin on two O, it has 4 O at 1.89 to 2.04 Å, where Ga had 4 O at 1.86 Å, and 2 O atoms have moved 0.8 to 0.9 Å off their sites, and two O have formed a bond of 1.50 Å. At a charge of 0 the defect has the trapped hole. It is shared by two O, which close from 2.89 to 2.51 Å and hold 45% of its orbital each.", "Formation energy, not settled: −0.41 eV with the Fermi level in mid-gap (0.01 eV at the valence-band top and −3.28 eV at the conduction-band bottom), under the conditions of growth that favour the defect most, with chemical potentials, counted from the elements at 0 K, of −4.85 eV for Mg and −4.85 eV for Ga, in equilibrium with O₂ gas at 1000 K and 1 bar, solid Ba₃GaO₄F (structure by analogy), solid BaF₂ from the Materials Project, solid MgO from the Materials Project and solid SrO from the Materials Project. Where the energy is below zero, the defect would form until it had moved the Fermi level.", "At a charge of 0 the defect can capture an electron from the conduction-band bottom, which frees 4.20 eV. Its luminescence isn't settled, since its levels aren't, so these numbers are only for information. The atoms then move, by 2.8 amu^½ Å in mass-weighted distance, and give 1.25 eV to phonons, so the emission peaks at 2.96 eV. Of that relaxation, 0.41 eV is the correction for the cell's size, mostly for the ions' polarisation beyond it. The motion and its forces are only those within the cell. By the forces that set off that motion, the phonons' mean energy is 50 meV, and so the Huang–Rhys factor is 25. That makes the band 0.59 eV wide at half its height in the cold, and 0.68 eV at 300 K. The two states' parabolas cross 1.8 eV up, which is the classical barrier to capture without light. Any error in HSE06's gap passes into these energies.", "At a charge of +3 at least one starting structure didn't settle, or rearranged the whole cell, and is left out."]}, "run_times": {"this_property": ["Our DFT code, r²SCAN single point (18 atoms, 32 k-points): 5 s on 4 vCPUs (Intel Xeon 6975P-C).", "Our DFT code, HSE06 single point with band energies (18 atoms, 3×3×3 k-mesh, bands at 1 k-point): 40 s on 16 vCPUs (AMD EPYC).", "Our DFT code, r²SCAN single point with band energies (18 atoms, 75 k-points, bands at 4 k-points): 12 s on 4 vCPUs (AMD EPYC).", "Our DFT code, r²SCAN DFPT Γ-point phonons, permittivity and Born charges with their ground state (18 atoms, 32 k-points, further k-points of its own for the field's response): 28 s on 16 vCPUs (AMD EPYC).", "pydefect, finite-size charge corrections, 25 runs: 2 to 3 s each on 4 vCPUs, summing to 58 s.", "Its runs, timed or not, include those on the perfect crystal, and any on an element, but not those behind its hull of competing phases."]}}